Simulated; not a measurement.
{"reaction": "SnF4(NH2Me) → SnF4 + MeNH2", "what": "Loss of NH2Me from tetrafluoro(methylamine)tin as a neutral molecule, in the gas", "ligands": {"NH2Me": "methylamine"}, "about": "Each species is calculated as one uncharged molecule in vacuum, in its lowest form found, whatever its form in a real solid, liquid or vapour. Molecules are chosen to fill series, and some have never been made.", "series": ["Loss of NH2Me from MF4(NH2Me) as a neutral molecule, in the gas", "Loss of L from SnF4L as a neutral molecule, in the gas"], "method": {"program": "The DFT code, in Gaussian basis sets, with all electrons and scalar relativity (X2C).", "structures": "Shapes, conformers and spins were searched with the learned potential OrbMol-v2. The lowest few of each spin were then relaxed in PBE0-D3(BJ), which also gave the harmonic vibrations. That used x2c-TZVPPall on C and H, and the energies' basis on other atoms.", "energies": "Single points on those structures, each with a search for lower electronic states, in x2c-TZVPPall (quadruple zeta from K on) with added diffuse functions, and with no counterpoise correction. Open shells are unrestricted, and so is a singlet where that lowers it. Each species has the spin that is lowest in ωB97M-V, which is the main method. ωB97M(2) is a double hybrid.", "CCSD(T)": "On restricted Hartree–Fock orbitals, in x2c-TZVPPall, plus MP2's change on going to x2c-QZVPPall with added diffuse functions. Hf to Hg instead have cc-pwCVTZ-PP and cc-pwCVQZ-PP, with core potentials. The valence is correlated, with any shells just under it, and the rest is frozen. It isn't extrapolated to a complete basis.", "thermal_terms": "An ideal gas at 1 bar, of rigid rotors with PBE0-D3(BJ)'s unscaled harmonic vibrations. The entropy of modes under about 100 cm⁻¹ is damped by Grimme's formula. Only one conformer counts, so entropies and free energies of floppy molecules are rough. All the methods share these terms, and the spin–orbit shift.", "charges_and_bond_orders": "Intrinsic charges and spin populations come from the DFT code's own form of intrinsic atomic orbitals, and bond orders are Wiberg–Mayer indices in similar orbitals.", "spin_orbit_coupling": "Its shift is that of self-consistent two-component PBE0, in a triple-zeta basis with spin–orbit core potentials on heavy atoms. A light degenerate radical has its first-order lowering instead, and a free F, Cl or Br atom has its hydride's shift plus that lowering (an atom's from the DFT code's built-in PBE atom)."}, "check_against_measurements": "This reaction counts as unchecked, as the check had too few cases like it. On 25 measured binding enthalpies of neutral ligands (mostly CO on transition metals, and amines and ethers on group 13), ωB97M-V is off by a mean of 13 kJ/mol (12%), and misses the marks that were set beforehand.", "check_of_the_search": "Of 139 random reactions that were searched again, with 2.5 times the effort and other random starts, 0 of 263 species and 2 of 32 saddles came out over 4 kJ/mol lower. The largest fall in a barrier was 41 kJ/mol (13%). The reaction enthalpies moved by a mean of 0.1 kJ/mol (0.04%). That leaves out 1 whose repeat hadn't ended.", "products_less_reactants": {"enthalpy_at_298_K_kJ_per_mol": {"ωB97M-V": 130.7, "PBE0-D3(BJ)": 128.8, "r²SCAN-D4": 136.0, "ωB97M(2)": 130.8, "CCSD(T)": 131.0}, "agreement": "The 5 values agree on its sign. They span 7 kJ/mol, or 6% of ωB97M-V's.", "its_parts_kJ_per_mol": {"ωB97M-V electronic energy": 140.2, "spin–orbit shift": -0.1, "PBE0-D3(BJ) zero-point energy": -10.8, "heating to 298 K": 1.4}, "PBE0-D3(BJ)_entropy_at_298_K_J_per_mol_K": 149, "ωB97M-V_Gibbs_energy_at_1_bar_kJ_per_mol": {"298 K": 86, "500 K": 55, "700 K": 23}, "D3(BJ)_dispersion's_part_of_PBE0's_value_kJ_per_mol": 10.2}, "the_broken_bond_in_PBE0-D3(BJ)": {"ligand": "NH2Me", "distances_Å": {"Sn–N": 2.246}, "bond_order": 0.4, "relaxed_force_constant_N_per_m": 117, "ligand's_intrinsic_charge_e": 0.29, "ligand's_Bader_charge_e": 0.2, "electronic_energy_to_part_the_unrelaxed_fragments_kJ_per_mol": 182, "their_relaxation_afterwards_kJ_per_mol": {"the rest": -41, "the ligand": -2}}, "ceilings_on_the_rate": {"method": "A rough ceiling, as no path was searched: the equilibrium constant, times the rate at which the two products would rejoin if every collision of hard spheres 5 Å across did so, and at most kT/h. A barrier to rejoining, a change of spin or the need to line up makes the real rate lower, perhaps by powers of ten. It's the forward rate alone, in the high-pressure limit, so a small molecule at a reactor's pressure can be far slower, and a surface far faster. The rates aren't checked against measurements, and an error of 10 kJ/mol changes one 8-fold at 300 °C. The methods share their entropies, whose error can be tenfold too, and isn't in the spread.", "200 °C": {"log10_of_the_rate_per_s": {"ωB97M-V": 3.4, "PBE0-D3(BJ)": 3.6, "r²SCAN-D4": 2.8, "ωB97M(2)": 3.4, "CCSD(T)": 3.4}, "spread_across_methods_in_powers_of_ten": 0.8, "in_ωB97M-V": {"set_by": "the products' parting", "ΔH_kJ_per_mol": 129, "log10_of_the_prefactor_of_exp(−ΔH/RT)_per_s": 17.6}}, "300 °C": {"log10_of_the_rate_per_s": {"ωB97M-V": 5.9, "PBE0-D3(BJ)": 6.1, "r²SCAN-D4": 5.4, "ωB97M(2)": 5.9, "CCSD(T)": 5.9}, "spread_across_methods_in_powers_of_ten": 0.7, "in_ωB97M-V": {"set_by": "the products' parting", "ΔH_kJ_per_mol": 128, "log10_of_the_prefactor_of_exp(−ΔH/RT)_per_s": 17.5}}, "400 °C": {"log10_of_the_rate_per_s": {"ωB97M-V": 7.7, "PBE0-D3(BJ)": 7.8, "r²SCAN-D4": 7.2, "ωB97M(2)": 7.6, "CCSD(T)": 7.6}, "spread_across_methods_in_powers_of_ten": 0.6, "in_ωB97M-V": {"set_by": "the products' parting", "ΔH_kJ_per_mol": 126, "log10_of_the_prefactor_of_exp(−ΔH/RT)_per_s": 17.4}}}, "species": [{"species": "SnF4(NH2Me)", "name": "tetrafluoro(methylamine)tin", "formula": "CH5F4NSn", "spin": "singlet", "starts_relaxed": {"by the learned potential": 40, "by DFT, until clearly higher": 3}, "in_PBE0-D3(BJ)": {"bonds_to_the_centre": [{"ligand": "F", "count": 1, "distances_Å": {"Sn–F": 1.896}, "bond_order": 0.63, "relaxed_force_constant_N_per_m": 402, "ligand's_intrinsic_charge_e": -0.58}, {"ligand": "F", "count": 3, "distances_Å": {"Sn–F": 1.913}, "bond_order": 0.58, "relaxed_force_constant_N_per_m": 360, "ligand's_intrinsic_charge_e": -0.61}, {"ligand": "NH2Me", "count": 1, "distances_Å": {"Sn–N": 2.246}, "bond_order": 0.4, "relaxed_force_constant_N_per_m": 117, "ligand's_intrinsic_charge_e": 0.29}], "angles_degrees": {"F–Sn–F": [98, 118, 119], "F–Sn–N": [81, 83, 179]}, "centre's_charge_e": {"intrinsic": 2.12, "Bader": 2.7}, "dipole_moment_D": 7.01, "highest_filled_level_eV": -10.08, "orbital_gap_eV": 8.1, "zero_point_energy_kJ_per_mol": 200.6, "entropy_at_298_K_J_per_mol_K": 416, "strongest_harmonic_infrared_bands_[cm⁻¹,km/mol]": [[232, 77], [634, 166], [648, 93], [658, 79], [1066, 96]], "atoms_Å": "Sn 0.000 0.000 0.000; F 0.776 -1.120 -1.318; F 1.352 -0.202 1.338; F -1.644 -0.955 0.212; F -0.024 1.618 -1.022; C -1.247 0.737 2.825; N -0.918 1.361 1.532; H -0.335 0.330 3.256; H -1.948 -0.076 2.650; H -1.687 1.459 3.513; H -1.747 1.756 1.099; H -0.265 2.128 1.656"}}, {"species": "SnF4", "name": "tin tetrafluoride", "formula": "F4Sn", "spin": "singlet", "starts_relaxed": {"by the learned potential": 16, "by DFT, until clearly higher": 3}, "in_PBE0-D3(BJ)": {"bonds_to_the_centre": [{"ligand": "F", "count": 4, "distances_Å": {"Sn–F": 1.878}, "bond_order": 0.66, "relaxed_force_constant_N_per_m": 445, "ligand's_intrinsic_charge_e": -0.56}], "angles_degrees": {"F–Sn–F": [109, 110]}, "centre's_charge_e": {"intrinsic": 2.25, "Bader": 2.73}, "dipole_moment_D": 0.01, "highest_filled_level_eV": -12.44, "orbital_gap_eV": 8.8, "zero_point_energy_kJ_per_mol": 21.2, "entropy_at_298_K_J_per_mol_K": 325, "strongest_harmonic_infrared_bands_[cm⁻¹,km/mol]": [[183, 129], [686, 277]], "atoms_Å": "Sn 0.000 0.000 0.000; F -1.340 -0.125 -1.311; F -0.674 0.909 1.499; F 1.472 0.939 -0.695; F 0.541 -1.726 0.506"}}, {"species": "MeNH2", "name": "methylamine", "formula": "CH5N", "smiles": "CN", "spin": "singlet"}], "run_times": ["search over shapes, conformers and spins, with the learned potential OrbMol-v2, 3 runs (5 to 12 atoms): 12 to 113 s each on 4 vCPUs (AMD EPYC, Intel Xeon).", "PBE0-D3(BJ) relaxations and vibrations, in the DFT code (12 atoms): 212 s on 8 vCPUs (AMD EPYC).", "single points in four functionals, with PBE0's charges and bond orders, in the DFT code (12 atoms): 89 s on 8 vCPUs (AMD EPYC).", "PBE0-D3(BJ) relaxations and vibrations, in the DFT code, 2 runs (5 to 7 atoms): 18 to 173 s each on 4 vCPUs (AMD EPYC).", "single points in four functionals, with PBE0's charges and bond orders, in the DFT code, 2 runs (5 to 7 atoms): 11 to 57 s each on 4 vCPUs (AMD EPYC).", "PBE0 single points without and with spin–orbit coupling, in the DFT code, 3 runs (5 to 12 atoms): 3 to 12 s each on 4 vCPUs (AMD EPYC).", "CCSD(T) in a triple-zeta basis, and MP2 in a quadruple-zeta one, in the DFT code (12 atoms): 127 s on 16 vCPUs (AMD EPYC).", "CCSD(T) in a triple-zeta basis, and MP2 in a quadruple-zeta one, in the DFT code (5 atoms): 23 s on 8 vCPUs (AMD EPYC).", "CCSD(T) in a triple-zeta basis, and MP2 in a quadruple-zeta one, in the DFT code (7 atoms): 5 s on 4 vCPUs (AMD EPYC).", "PBE0-D3(BJ) single points of the two unrelaxed fragments, in the DFT code (5 atoms): 9 s on 4 vCPUs (AMD EPYC)."]}